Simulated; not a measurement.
{"material": "amorphous Sb₅₄Te₄₆", "nominal_atomic_percent": {"Sb": 54.0, "Te": 46.0}, "how_its_cells_were_made": "A learned potential (a NEP) cooled 6 melts of about 100 atoms (starting temperature 1200 K) at 2.1 K/ps, under 0.3 GPa, and another, PET-MAD, annealed them. VASP, in r²SCAN+rVV10 without spin, then relaxed each glass's atoms and volume at 0 K. The melts were cooled under a load, which was chosen to bring six trial glasses near their measured densities. So fast a quench leaves more disorder than a real glass has, and the composition may really crystallise or unmix.", "cell": "Number 4 of 6. One cell's values scatter about the glass's.", "atoms_in_the_cell": {"Sb": 54, "Te": 46}, "structure": {"method": "A learned potential's quench, last relaxed in r²SCAN+rVV10 by our DFT code.", "cubic_cell_side_angstrom": 15.093, "positions_angstrom": {"Sb": [[2.51, 2.01, 7.48], [1.55, 11.7, 5.17], [13.32, 11.99, 15.01], [10.26, 2.6, 0.0], [7.56, 0.1, 6.04], [6.9, 13.1, 2.12], [6.96, 9.39, 10.85], [7.86, 5.77, 8.73], [7.73, 15.03, 10.66], [12.38, 7.96, 9.13], [13.27, 5.44, 12.45], [5.28, 12.51, 12.88], [10.56, 11.69, 4.19], [8.3, 8.21, 4.47], [13.9, 1.51, 5.98], [0.13, 6.87, 0.92], [11.51, 4.76, 3.54], [3.79, 7.18, 0.51], [13.73, 1.2, 13.55], [15.02, 0.91, 1.68], [1.32, 9.34, 9.13], [12.22, 10.13, 11.34], [2.89, 13.35, 2.24], [4.88, 14.08, 6.37], [1.92, 9.36, 0.8], [0.75, 4.45, 14.57], [9.9, 11.74, 12.16], [9.28, 0.88, 8.28], [6.25, 5.12, 2.77], [5.65, 8.0, 2.63], [13.92, 6.65, 3.5], [3.61, 3.32, 12.32], [1.59, 14.93, 10.87], [9.01, 14.65, 3.5], [11.46, 15.03, 14.94], [11.63, 14.22, 8.7], [5.46, 6.88, 7.56], [5.35, 3.68, 10.0], [8.27, 5.77, 14.07], [1.3, 9.09, 3.68], [14.35, 9.83, 13.31], [11.87, 8.42, 2.33], [8.7, 12.16, 6.38], [3.95, 1.43, 4.99], [15.06, 5.11, 7.84], [6.49, 1.13, 14.45], [11.19, 2.18, 5.17], [13.97, 11.11, 6.25], [5.26, 8.77, 13.62], [6.92, 9.92, 6.5], [10.87, 3.65, 7.64], [3.79, 12.6, 9.15], [10.89, 6.17, 10.88], [12.88, 7.65, 14.51]], "Te": [[12.51, 5.94, 6.91], [0.55, 3.78, 5.36], [4.97, 0.23, 2.04], [13.28, 2.23, 8.67], [8.5, 2.02, 2.26], [10.57, 11.22, 14.88], [5.46, 11.96, 4.56], [2.79, 11.45, 11.58], [3.65, 7.77, 4.68], [5.95, 4.52, 0.0], [2.75, 2.94, 0.99], [10.4, 14.49, 11.62], [0.67, 7.79, 6.82], [4.51, 8.36, 9.78], [10.29, 8.35, 12.56], [1.16, 13.97, 0.08], [6.55, 11.98, 9.37], [7.88, 13.77, 14.37], [4.58, 11.11, 0.23], [12.56, 14.8, 2.4], [2.41, 5.87, 12.71], [10.35, 11.64, 8.58], [4.72, 1.02, 9.19], [1.12, 14.8, 4.0], [4.2, 15.08, 13.12], [14.05, 14.14, 11.73], [6.52, 6.45, 11.82], [1.1, 14.65, 8.01], [3.33, 4.68, 3.07], [3.48, 4.92, 8.13], [11.03, 9.01, 5.19], [3.21, 10.49, 7.2], [14.71, 7.09, 10.49], [9.36, 6.08, 2.1], [7.68, 2.45, 12.02], [12.59, 3.85, 1.13], [12.6, 13.6, 5.94], [8.66, 8.54, 8.63], [7.66, 8.32, 0.02], [8.52, 10.46, 2.6], [6.44, 2.69, 5.7], [11.82, 2.83, 12.25], [1.16, 2.62, 11.08], [13.68, 10.75, 2.49], [8.76, 5.48, 6.03], [14.44, 11.42, 9.05]]}}, "density": {"method": "The volume that VASP's r²SCAN+rVV10 gave after the learned potential's quench.", "known_error": "It was about 4% under the measured density in 32 chalcogenide glasses and films.", "g_per_cm3": 6.01}, "thermal_conductivity": {"method": "Calculated by the harmonic theory of Allen and Feldman, in r²SCAN+rVV10 without spin, by our plane-wave PAW DFT code. That relaxed the cell's atoms again at its volume, to 0.003 eV/Å, and found its force constants by perturbation theory, at 300 eV and Γ. They were interpolated to 4×4×4 wavevectors. The long-ranged forces of the Born charges are left out in this cell, where the filled and empty levels at that k-point, which may be a defect's, lie within 0.5 eV, and the levels there are smeared by 0.05 eV. A mode's diffusivity sums its couplings to the others by the heat flux, and we gave that sum's delta function a Gaussian's standard deviation of 0.26 meV, which is four spacings of the lower half of the modes. The modes have Bose–Einstein statistics, and the structure is frozen at every temperature. Anharmonicity, the long free paths of sound waves, any electrons' heat and a film's interfaces are left out.", "known_error": "It usually reads low, and it failed its check on changes. For about 35 chalcogenide glasses and films at room temperature, it gave a median of about 0.75 of the measured value, and 0.6 to 1.15 for eight in ten. Most bulk selenides read about 0.7, as did Ge₂Sb₂Te₅, the best-measured film, while one laboratory's films and two Te-rich glasses mostly read high. It followed the changes among bulk Ge–Ga–Se glasses, but among like tellurides it did worse than assuming none. Other temperatures are unchecked, and many such glasses soften or crystallise below 600 K.", "cautions": ["Some of these results are doubtful; see the notes after them."], "at_300_k_w_per_m_k": 0.166, "along_x_y_and_z_at_300_k_w_per_m_k": [0.159, 0.171, 0.168], "by_temperature_w_per_m_k": {"100 K": 0.155, "150 K": 0.162, "200 K": 0.164, "250 K": 0.165, "300 K": 0.166, "400 K": 0.167, "500 K": 0.167, "600 K": 0.167}, "notes_on_the_results": {"cautions": ["In this cell, some interpolated modes away from Γ are imaginary, and are left out."]}}, "notes_on_the_results": {"remarks": ["6 of the 6 melts showed Bragg peaks at first, and ended amorphous only when cooled again, faster."]}, "run_times": ["r²SCAN+rVV10 relaxation, perturbation theory and Allen–Feldman sums in our DFT code (100 atoms): 2,818 s on 16 vCPUs (AMD EPYC)."]}